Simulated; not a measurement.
{"formula": "Mg3FeO4", "space_group": "P2_1/m", "property": "a calculation that gave no result", "of": {"calculation": "magnetocrystalline anisotropy", "settings": {"functional": "r2SCAN", "self-consistent": false}}, "method": {"name": "magnetocrystalline anisotropy, for the crystal as relaxed in r²SCAN+U (U = 2.5 eV on Fe)", "program": "dft"}, "notes": ["The remaining notes are on the crystal's structure and ground state.", "The crystal's structure is within 0.1 Å of space group C2/m.", "In our tests on oxides, the gap in r²SCAN with a U missed measured ones by 0.5 eV on average, and was about as often too wide as too narrow.", "r²SCAN+U can choose the wrong magnetic order, or give one to a crystal that really has none.", "With a U, an order of the d orbitals can distort a crystal far more than it really does."], "caution": "The crystal's structure or ground state is in some doubt; see the notes after the results.", "structure": {"cell": {"a": 5.155, "b": 3.009, "c": 10.059, "beta": 101.44}, "sites": [["Mg", "2e", 0.0096, 0.25, 0.2461], ["Mg", "2e", 0.2498, 0.25, 0.0001], ["Mg", "2e", 0.4898, 0.25, 0.7544], ["Fe", "2e", 0.7477, 0.25, 0.5002], ["O", "2e", 0.1073, 0.25, 0.6338], ["O", "2e", 0.3923, 0.25, 0.3652], ["O", "2e", 0.6304, 0.25, 0.1228], ["O", "2e", 0.8697, 0.25, 0.8771]], "relaxed_in": "r²SCAN+U (U = 2.5 eV on Fe)", "starting_structure": "a calculated one from the Materials Project"}, "ground_state": {"method": "r²SCAN+U", "program": "dft", "energy_above_hull_meV_per_atom": 12, "magnetic_order": "antiferromagnetic"}, "notes_on_the_results": {"notes": ["The anisotropy is not settled, since the spins' response to spin–orbit coupling comes out unstable. An unstable response may be the method's fault, or the calculated collinear order may be no minimum.", "The remaining notes are on the crystal's structure and ground state.", "The crystal's relaxation began in space group C2/m with 8 atoms in the primitive cell, and didn't keep that symmetry.", "The lowest calculated mixture of competing phases rests on the fitted energy of Fe, with which that metal's compounds are usually off by 0.1 eV for each of its atoms, and seldom by over 0.3. Alloys and other metal-rich compounds of Fe are left out in r²SCAN+U, and one of them might lower the mixture."]}, "run_times": {"this_calculation": ["r²SCAN single point with force-theorem magnetic anisotropy, stopped by an error, 5 runs (32 atoms, spin-polarised): from 1.9 min (32 k-points) to 7.0 min (72 k-points) on 16 vCPUs (AMD EPYC), summing to 24 min.", "r²SCAN single point with force-theorem magnetic anisotropy (32 atoms, 32 k-points, spin-polarised): 4.0 min on 16 vCPUs (AMD EPYC).", "Together these used 7.5 vCPU-hours."]}}